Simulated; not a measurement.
{"formula": "GeO2", "space_group": "P4_2/mnm", "property": "point defect", "of": {"defect": "Ce on Ge's site"}, "method": {"name": "r²SCAN supercell at one k-point, searched from several starting structures in PBEsol, corrected for its size, and set against HSE06's band edges", "program": "VASP 6.6.1, with our DFT code for the band edges and the permittivity, and pydefect 0.10.1 for the correction", "known_error": "Levels of a 4f shell weren't checked against measurement, but in r²SCAN Eu's lay 1.1 and 2.9 eV nearer the valence band, in two crystals, than an empirical model of spectra puts them; formation energies were 0.5 eV off for Schottky and Frenkel pairs, nearly all in halides, and a like calculation of neutral oxygen vacancies was 0.8 eV off."}, "notes": ["Charges from +2 to −2 were calculated, in a supercell of 96 atoms whose images lie 10.5 Å apart. There, at one mean-value k-point, away from Γ, VASP relaxed 13 defect structures with PBEsol, and then, with r²SCAN, the best at each charge that the defect held. A relaxation stops, often at its first step in the second functional, once it is predicted to gain under 4 meV more in the first or 8 meV in the second, and that gain is counted. One that runs out of steps may have up to 50 meV left. The size correction (after Kumagai and Oba) uses a static permittivity of 10.4 to 14.1 by axis.", "An electron that might trap itself beside it wasn't sought. Only the nearest neighbours are listed, so longer bonds may be left out.", "The remaining notes are on the crystal's structure and ground state.", "The gap in r²SCAN is typically 20 to 30% too narrow, by our tests."], "caution": "Some of these results are doubtful; see the notes after them.", "values": {"stable_charges": null, "transition_levels": null, "formation_energy_with_fermi_level_at_valence_band_top_eV": null, "formation_energy_with_fermi_level_in_mid_gap_eV": null}, "structure": {"cell": {"a": 4.411, "c": 2.87}, "sites": [["Ge", "2a", 0, 0, 0], ["O", "4f", 0.306, 0.306, 0]], "relaxed_in": "r²SCAN", "starting_structure": "a calculated one from the Materials Project"}, "ground_state": {"method": "r²SCAN", "program": "our DFT code", "energy_above_hull_meV_per_atom": 0, "magnetic_order": "none"}, "notes_on_the_results": {"notes": ["The band edges are HSE06's, by our DFT code, 3.7 eV apart. Aligned by the mean electrostatic potential, HSE06's valence-band top lies 0.93 eV below r²SCAN's, and its conduction-band bottom 0.32 eV above r²SCAN's, whose gap is 2.48 eV with the supercell's settings. Unless it is said below, a deep level stays put while those edges move, so its depth changes by that edge's shift.", "The defect's levels aren't settled, since at a charge of −1 a run didn't finish or didn't settle.", "The study goes on without counting those runs of the defect, so none of the numbers below is settled. That leaves no calculated state at a charge of −1, though one there may be stable. It may lie far lower, so any formation energy below may be far too high, and any charge beyond those that were calculated is a guess. As the Fermi level rises through the gap, the defect's charge goes from +1 to 0. (+1/0) lies 0.03 eV above the valence-band top and 3.71 eV below the conduction-band bottom: its hole traps itself on a single O (one with 1 Ce and 2 Ge neighbours), though it is at the point of spreading. That comes from the closed shell's own orbital, counted from the band edge, which avoids the self-interaction that spreads such a carrier. This level moves with that edge, so HSE06's shift is no part of its depth. In our tests a carrier that spreads this far over its neighbours came out 0.2 to 0.3 eV too deep in a cell of the usual size. This study doesn't try the perfect crystal, which may trap a hole as deeply by itself.", "At a charge of 0, it has 6 O at 2.11 to 2.15 Å, where Ge had 6 O at 1.88 to 1.91 Å. At a charge of +1 the defect has the trapped hole. 43% of its orbital is on one O, with 19% in all on two more O nearby. The first O's 2 bonds to Ge, of 1.84 Å, lengthen by 0.04 Å, and its bond to Ce, of 2.13 Å, lengthens by 0.15 Å.", "Formation energy, not settled: 4.12 eV with the Fermi level in mid-gap (4.10 eV at the valence-band top and 4.12 eV at the conduction-band bottom), under the conditions of growth that favour the defect most, with chemical potentials, counted from the elements at 0 K, of −5.70 eV for Ce and 0.00 eV for Ge, in equilibrium with solid CeO₂ from the Materials Project.", "At a charge of −1 at least one starting structure didn't settle, or rearranged the whole cell, and is left out. Where Ce has a partly filled d or f shell, its levels are less sure, since r²SCAN misplaces such a shell. Spin–orbit coupling is left out, though it is strong in the f shell of Ce.", "These further numbers aren't settled. The distortion that traps the hole costs 0.72 eV, so that its light would peak at 2.99 eV.", "The remaining notes are on the crystal's structure and ground state.", "The crystal's relaxation began in space group Pnnm with 6 atoms in the primitive cell, and ended within 0.03 Å of the higher symmetry of space group P4_2/mnm."]}, "run_times": {"this_property": ["Our DFT code, r²SCAN single point (6 atoms, 160 k-points): 4 s on 4 vCPUs (AMD EPYC).", "Our DFT code, HSE06 single point (6 atoms, 200 k-points): 8 s on 16 vCPUs (AMD EPYC).", "Our DFT code, r²SCAN single point with band energies (6 atoms, 490 k-points, bands at 4 k-points): 6 s on 4 vCPUs (AMD EPYC).", "Our DFT code, r²SCAN DFPT Γ-point phonons, permittivity and Born charges with their ground state (6 atoms, 250 k-points, further k-points of its own for the field's response): 23 s on 4 vCPUs (AMD EPYC).", "pydefect, finite-size charge corrections, 15 runs: 2 to 3 s each on 4 vCPUs (AMD EPYC), summing to 41 s.", "Its runs, timed or not, include those on the perfect crystal, and any on an element, but not those behind its hull of competing phases."]}}